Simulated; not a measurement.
{"formula": "Pb2B2O5", "space_group": "P1", "property": "point defect", "of": {"defect": "interstitial H"}, "method": {"name": "DD-RSH-CAM supercell at one k-point, with the atoms held where r²SCAN left them after a search in PBEsol, and corrected for its size", "program": "VASP 6.6.1, with our DFT code for the band gap and the permittivities, and pydefect 0.10.1 for the correction", "known_error": "Hydrogen's levels were 0.13 eV from measured ones on average in eight semiconductors, though in wide gaps it came out deep where a shallow state is also seen."}, "notes": ["Charges from +1 to −1 were calculated, in a supercell of 108 atoms whose images lie 11.7 Å apart. There, at one mean-value k-point, away from Γ, VASP relaxed twelve defect structures with PBEsol, and then, with r²SCAN, the best at each charge that the defect held. A relaxation stops, often at its first step in the second functional, once it is predicted to gain under 4 meV more in the first or 8 meV in the second, and that gain is counted. One that runs out of steps may have up to 50 meV left. The size correction (after Kumagai and Oba) uses a static permittivity of 10.8 to 16.0 by axis.", "VASP then ran DD-RSH-CAM on four of the defect's structures and on the perfect cell, with the atoms held. Those are the states that were stable in r²SCAN or might become so, and the hybrid hasn't tested any other charge. The valence-band top is the perfect cell's highest level, moved by r²SCAN's step from its k-point to the true top, and the gap of 4.7 eV is DD-RSH-CAM's by our DFT code. These values leave out spin–orbit coupling, which narrows the ground state's gap by 0.14 eV. DD-RSH-CAM's share of exact exchange falls from 100% at short range to 24% at long range, which is the inverse of the crystal's electronic permittivity, and is half way between at 0.4 Å.", "Only its likeliest places were calculated, so a lower one may have been missed. Only the nearest neighbours are listed, so longer bonds may be left out.", "In our tests on nine oxides of Zn, Cd or main-group metals, DD-RSH-CAM's gap was always wider than the measured one, by 0.7 eV on average. So this gap may be too wide, and levels may lie nearer one edge or both than is given.", "The remaining notes are on the crystal's structure and ground state.", "The gap in r²SCAN is typically 20 to 30% too narrow, by our tests.", "With spin–orbit coupling a gap in r²SCAN is usually too narrow, so it needn't be nearer the real one than the gap without."], "values": {"host_band_gap_eV": 4.71, "stable_charges": [1, -1], "transition_levels": [{"charges": "+1/-1", "above_valence_band_eV": 3.74, "below_conduction_band_eV": 0.98}]}, "structure": {"cell": {"a": 6.999, "b": 7.243, "c": 7.843, "alpha": 76.39, "beta": 76.63, "gamma": 73.66}, "sites": [["Pb", "1a", 0, 0, 0], ["Pb", "1a", 0.0168, 0.0841, 0.4871], ["Pb", "1a", 0.1926, 0.5564, 0.328], ["Pb", "1a", 0.566, 0.9541, 0.8559], ["Pb", "1a", 0.6642, 0.4707, 0.6621], ["Pb", "1a", 0.7514, 0.4872, 0.1711], ["B", "1a", 0.0431, 0.6396, 0.7983], ["B", "1a", 0.1895, 0.3099, 0.6991], ["B", "1a", 0.2023, 0.3453, 0.0069], ["B", "1a", 0.4906, 0.8596, 0.3942], ["B", "1a", 0.5234, 0.1634, 0.1583], ["B", "1a", 0.53, 0.1572, 0.4825], ["O", "1a", 0.0334, 0.2586, 0.0983], ["O", "1a", 0.0455, 0.1889, 0.7305], ["O", "1a", 0.0782, 0.5215, 0.6735], ["O", "1a", 0.117, 0.562, 0.9557], ["O", "1a", 0.305, 0.266, 0.8427], ["O", "1a", 0.3255, 0.2877, 0.5236], ["O", "1a", 0.3445, 0.3235, 0.1262], ["O", "1a", 0.4699, 0.9702, 0.2272], ["O", "1a", 0.4866, 0.6675, 0.4335], ["O", "1a", 0.5153, 0.9504, 0.5223], ["O", "1a", 0.614, 0.2102, 0.2933], ["O", "1a", 0.6627, 0.1712, 0.5965], ["O", "1a", 0.6709, 0.1463, 0.9938], ["O", "1a", 0.9023, 0.4318, 0.407], ["O", "1a", 0.9314, 0.8271, 0.7695]], "relaxed_in": "r²SCAN", "starting_structure": "a calculated one from the Materials Project"}, "ground_state": {"method": "r²SCAN", "program": "our DFT code", "energy_above_hull_meV_per_atom": 0, "magnetic_order": "none"}, "notes_on_the_results": {"notes": ["As the Fermi level rises through the gap, the defect's charge goes from +1 to −1. (+1/−1) lies 3.74 eV above the valence-band top and 0.98 eV below the conduction-band bottom. It takes more than one electron at once (negative U), and there the charge 0 lies 0.36 eV higher.", "Counting from the valence-band top, the study from r²SCAN's energies, in HSE06's gap of 3.8 eV, has (+1/−1) at 2.86 eV. That puts (+1/−1) 0.90 eV below HSE06's conduction-band bottom.", "At a charge of +1, it has 1 O at 0.98 Å. At a charge of −1, it has 3 Pb at 2.16 to 2.51 Å and 1 O at 2.64 Å."]}, "run_times": {"this_property": ["Our DFT code, r²SCAN DFPT permittivity and Born charges with their ground state (27 atoms, 36 k-points, further k-points of its own for the field's response): 22 s on 16 vCPUs (AMD EPYC).", "Our DFT code, RPA@r²SCAN dielectric matrix at one q-point with its ground state (27 atoms, 2 k-points, 1,523 empty bands, 150 eV screening cutoff): 48 s on 16 vCPUs (Intel Xeon).", "Our DFT code, DD-RSH-CAM single point (27 atoms, 18 k-points): 2.0 min on 16 vCPUs (Intel Xeon).", "Our DFT code, DD-RSH-CAM's screened stand-in single point with band energies (27 atoms, 18 k-points, bands at 4 k-points): 2.9 min on 16 vCPUs (Intel Xeon).", "Our DFT code, r²SCAN single point (27 atoms, 36 k-points): 12 s on 16 vCPUs (AMD EPYC).", "Our DFT code, HSE06 single point with band energies (27 atoms, 18 k-points, bands at 4 k-points): 3.3 min on 16 vCPUs (AMD EPYC).", "Our DFT code, r²SCAN single point with band energies (27 atoms, 60 k-points, bands at 4 k-points): 17 s on 16 vCPUs (AMD EPYC).", "Our DFT code, r²SCAN DFPT Γ-point phonons, permittivity and Born charges with their ground state (27 atoms, 36 k-points, further k-points of its own for the field's response): 1.8 min on 16 vCPUs (AMD EPYC).", "pydefect, finite-size charge corrections, 22 runs: 2 to 7 s each on 4 vCPUs, summing to 75 s.", "Its runs, timed or not, include those on the perfect crystal, and the semilocal search for the defect's structures."]}}